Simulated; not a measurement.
{"formula": "Tl3PrNd2Se6", "space_group": "C2/m", "property": "Bader charges", "method": {"name": "r²SCAN+rVV10, with Bader's analysis of the density", "program": "our DFT code", "known_error": "In our tests on ten compounds of lanthanides with 4f in the core, our DFT code's charge on the lanthanide was 0.03 to 0.08 e higher than VASP's, and no other element's differed by more."}, "notes": ["A Bader charge is not an oxidation state: in a salt it's usually smaller, and in an alloy it also counts how the atoms share the space.", "Our own script averages the atoms' charges, and gives any maximum of the density on a bond between two like atoms of a non-metal or metalloid to those atoms.", "The values leave out spin–orbit coupling.", "The remaining notes are on the crystal's structure and ground state.", "Pr and Nd are calculated as trivalent, with their 4f electrons held in the core, so those moments and levels are left out. Their PAW files are pslibrary's, regenerated with an added f projector that was set by agreement with VASP.", "The gap in r²SCAN+rVV10 is typically 20 to 30% too narrow, by our tests.", "The ground state's values with spin–orbit coupling are our DFT code's without it, plus the changes that VASP finds in r²SCAN, since our DFT code can't add it with our PAW files that hold 4f electrons in the core."], "values": {"mean_charges_e": {"Tl": 0.57, "Pr": 1.87, "Nd": 1.86, "Se": -1.22}, "mean_basin_volumes_Å3": {"Tl": 31.3, "Pr": 20.8, "Nd": 20.1, "Se": 35.3}}, "structure": {"cell": {"a": 7.429, "b": 12.868, "c": 8.054, "beta": 107.9}, "sites": [["Tl", "2a", 0, 0, 0], ["Tl", "4g", 0, 0.3337, 0], ["Pr", "2d", 0, 0.5, 0.5], ["Nd", "4h", 0, 0.1667, 0.5], ["Se", "4i", 0.2359, 0, 0.7139], ["Se", "8j", 0.2392, 0.3323, 0.7144]], "relaxed_in": "r²SCAN+rVV10", "starting_structure": "a calculated one from the Alexandria database"}, "ground_state": {"method": "r²SCAN+rVV10", "program": "our DFT code", "energy_above_hull_meV_per_atom": 0, "magnetic_order_without_4f_moments": "none"}, "run_times": {"this_property": ["Our DFT code, r²SCAN+rVV10 single point with Bader charges (12 atoms, 108 k-points): 29 s on 16 vCPUs (Intel Xeon)."]}}